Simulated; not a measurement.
{"formula": "In2UMoO8", "space_group": "Cmmm", "property": "effective masses", "method": {"name": "r²SCAN+U without spin–orbit coupling or phonons, as the bare bands' conductivity masses, averaged over each edge's carriers at 300 K", "program": "The DFT code and BoltzTraP2 26.3.1"}, "notes": ["A carrier's mass is the harmonic mean over directions.", "The distance to the next band is the least at one k-point, among the states within 0.1 eV of the edge.", "The masses are averaged over magnetic domains.", "The moments are held in their order, which a real crystal may have lost at 300 K. Another order, even of nearly the same energy, can halve or double a heavy mass.", "Values are capped at 50 mₑ. A heavier mass is only rough, and the interpolation's noise can make it far too light.", "These masses can depend strongly on the U, and with the same U two codes differed by a quarter in one of our tests. Real carriers in such a crystal may hop as small polarons, which are left out.", "In reality an actinide's 5f bands are much changed by spin–orbit coupling and by correlation, which are left out, so the figures for any edge that is made of them are only a rough guide.", "The remaining notes are on the crystal's structure and ground state.", "The gap in r²SCAN+U may be too narrow, but a U on Mo or W can also open a gap in a crystal that is really a metal.", "r²SCAN+U can choose the wrong magnetic order, or give one to a crystal that really has none."], "caution": "Some of these results are doubtful; see the notes after them.", "values": {"electron_mass_mₑ": "over 50", "electron_masses_by_direction_mₑ": {"along b": "over 50", "along c": "over 50", "along a": "over 50"}, "electron_density_of_states_mass_mₑ": 20, "effective_density_of_conduction_states_at_300_K_per_cm3": 2.3e+21, "distance_to_the_next_conduction_band_of_its_spin_eV": 0.07, "hole_mass_mₑ": 5.7, "hole_masses_by_direction_mₑ": {"along a": 4.1, "along b": 6.3, "along c": 8.1}, "hole_density_of_states_mass_mₑ": 4.7, "effective_density_of_valence_states_at_300_K_per_cm3": 2.6e+20, "distance_to_the_next_valence_band_of_its_spin_eV": 0.69}, "structure": {"cell": {"a": 6.807, "b": 7.002, "c": 6.566}, "sites": [["In", "4k", 0, 0, 0.2594], ["U", "2b", 0.5, 0, 0], ["Mo", "2c", 0.5, 0, 0.5], ["O", "4g", 0.198, 0, 0], ["O", "4h", 0.2103, 0, 0.5], ["O", "8n", 0, 0.3127, 0.251]], "relaxed_in": "r²SCAN+U (U = 1 eV on uranium and 2.7 eV on Mo)", "starting_structure": "a calculated one from the Alexandria database"}, "ground_state": {"method": "r²SCAN+U", "program": "dft", "energy_above_hull_meV_per_atom": 57, "magnetic_order": "antiferromagnetic"}, "notes_on_the_results": {"notes": ["Electrons: 77 mₑ along b, 91 along c and 94 along a, with a harmonic mean of 87. Their density-of-states mass, with all bands and valleys, is 20.0 mₑ. At the edge's own wavevector, the next band of its spin lies 0.09 eV higher. Among the states within 0.1 eV of the edge, that vertical distance falls to about 0.07 eV.", "The gap of these bands, 0.63 eV, is well under HSE06's, 1.23, but HSE06 can overstate the gaps of such compounds, so either may be the nearer.", "The magnetic cell is twice as large as the crystal's primitive cell. That folds the bands, so the next band can be the same one, brought from another wavevector."], "on_the_method": {"known_error": "We have no test on magnets or on bands as narrow as its electrons' and holes', whose masses depend strongly on the functional and the U, and whose real carriers often hop as small polarons."}}, "run_times": {"this_property": ["r²SCAN+U single point with band energies, 4 runs (24 atoms, 128 k-points, spin-polarised): from 45 s (bands at 57 k-points) to 3.6 min (bands at 320 k-points) on 16 vCPUs, summing to 6.5 min.", "BoltzTraP2, band interpolation and Boltzmann transport (24 atoms, 10 bands, 241 irreducible k-points): 5 s on 4 vCPUs (AMD EPYC).", "Together these used 1.7 vCPU-hours."]}}